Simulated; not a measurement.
{"formula": "LaNiAl6", "space_group": "P4/mmm", "property": "orbital make-up of the electronic states", "method": {"name": "r²SCAN, with Löwdin's projections of the states", "program": "our DFT code", "known_error": "In our tests on 61 crystals, our DFT code and VASP agreed within 0.05 eV on a centre and 1 point on a share nine times in ten, but another choice of orbitals often changes a share by 10 to 60% of itself, and typically moves a centre by 0.1 eV, or by 0.3 for an early metal's d and 0.7 for a metal's p."}, "notes": ["Our DFT code projects the states on free atoms' orbitals, made orthogonal by Löwdin's method, and our own script averages over energy, so counts and shares are approximate.", "A shell's centre is the mean energy of the middle 80% of its filled states, over all its element's atoms, and its marks are the means around their 10% and 90% points. Its count includes its share of the bonds, so a formally empty shell has one too.", "Energies are from the Fermi level, and states are counted down to −12 eV, or −17 for La 5d and Al 3p. A shell may have gaps between its marks, so its centre is a mean and needn't be a level. Weight in a distant band can pull a mark far out, and the centre too.", "Densities of states are of both spins, and are converged to about 5%, except beside narrow peaks and in dips. Those at the Fermi level are averaged over about 0.1 eV, so beside a steep edge they take in its tail.", "The rest of the states lies in shells that aren't named, such as most elements' outer s, or in no orbital, as between the atoms. Most metals' empty p shells aren't projected on, so their neighbours' counts and shares take in part of that weight.", "The d shell of La is wide enough to take in part of the neighbours' states, so its weight in the filled states and at the Fermi level can be too high.", "The f shell of La is empty in the free atom, so its count is mixed in from other states, and its weight in the filled states and at the Fermi level depends much on the projection."], "values": {"filled_shells": {"La 5d": {"electrons_per_atom": 2.3, "centre_eV": -2.49, "lower_mark_eV": -6.3, "upper_mark_eV": -0.6}, "La 4f": {"electrons_per_atom": 0.2, "centre_eV": -1.48, "lower_mark_eV": -4.3, "upper_mark_eV": -0.2}, "Ni 3d": {"electrons_per_atom": 8.9, "centre_eV": -2.47, "lower_mark_eV": -3.6, "upper_mark_eV": -1.5}, "Al 3p": {"electrons_per_atom": 2.2, "centre_eV": -3.39, "lower_mark_eV": -7.4, "upper_mark_eV": -0.9}}, "states_at_the_fermi_level_per_eV_per_atom": 0.22, "mean_states_per_eV_per_atom_in_ranges_from_the_fermi_level": {"−1.5 to 0 eV": 0.37, "−0.3 to 0 eV": 0.22, "0 to 0.3 eV": 0.2, "0 to 1.5 eV": 0.44}, "shares_at_the_fermi_level_percent": {"Al 3p": 56, "La 5d": 16, "La 4f": 6, "Ni 3d": 6, "the rest": 16}, "states_at_the_fermi_level_per_eV_per_atom_of_its_element": {"La 5d": 0.29, "La 4f": 0.11, "Ni 3d": 0.1, "Al 3p": 0.16}}, "structure": {"cell": {"a": 4.227, "c": 8.319}, "sites": [["La", "1a", 0, 0, 0], ["Ni", "1b", 0, 0, 0.5], ["Al", "2h", 0.5, 0.5, 0.151], ["Al", "4i", 0, 0.5, 0.3421]], "relaxed_in": "r²SCAN", "starting_structure": "a calculated one from the Alexandria database"}, "ground_state": {"method": "r²SCAN", "program": "our DFT code", "energy_above_hull_meV_per_atom": 0, "magnetic_order": "none"}, "notes_on_the_results": {"notes": ["Within 1.5 eV of the Fermi level the density of states, per eV and atom and averaged over about 0.1 eV, is highest (0.73) at +1.00 eV. Within 1.5 eV of the Fermi level it is lowest (0.17) at +0.30 eV."]}, "run_times": {"this_property": ["Our DFT code, r²SCAN single point with density of states (8 atoms, 405 k-points, 2,048-point k-mesh for the density of states): 9 s on 16 vCPUs (AMD EPYC)."]}}